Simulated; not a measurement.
{"formula": "TiTa3N4", "space_group": "Pm-3m", "property": "core-level shift in X-ray photoemission", "of": {"line": "Ti 2p", "reference": "titanium, in space group 194"}, "method": {"name": "r²SCAN without spin–orbit coupling, with a core electron lifted to the Fermi level on one atom in a supercell of 64 atoms, and the valence electrons relaxed (ΔSCF). Our own script subtracts the reference crystal's result", "program": "VASP 6.6.1", "known_error": "In our tests on 43 lines of metals it missed the measured shifts by 0.3 eV on average, and Pd's and Pt's in intermetallics were about 0.6 too high."}, "notes": ["A positive shift is a higher binding energy than the reference's. The initial-state part is from the level's depth in the ground state, and the screening part is positive where the hole is screened less well than in the reference. Satellites, vibrations and surfaces are left out.", "The level's depth is from the crystal's own cell, and the screening part from two runs of the supercell with the same settings, with the hole and without. There the hole's atom is a species of its own, and the others may have softer PAW files.", "The reference was calculated at its measured structure."], "values": {"binding_energy_from_the_fermi_level_eV": 454.56, "binding_energy_shift_eV": 0.76, "initial_state_part_eV": 1.09, "screening_part_eV": -0.33, "counted_from": "the Fermi level", "reference_counted_from": "the Fermi level"}, "structure": {"cell": {"a": 4.361}, "sites": [["Ti", "1a", 0, 0, 0], ["Ta", "3c", 0, 0.5, 0.5], ["N", "1b", 0.5, 0.5, 0.5], ["N", "3d", 0.5, 0, 0]], "relaxed_in": "r²SCAN", "starting_structure": "an ordered model of a disordered alloy, made by putting other elements into a structure from the Materials Project or the Crystallography Open Database and relaxing it with the learned potential PET-OMat"}, "ground_state": {"method": "r²SCAN", "program": "our DFT code", "energy_above_hull_meV_per_atom": 265, "magnetic_order": "none"}, "run_times": {"this_property": ["VASP, r²SCAN ground state with its core levels, 2 runs: 37 s (2 atoms, 6,776 k-points) and 48 s (8 atoms, 1,024 k-points) on 16 vCPUs (AMD EPYC).", "VASP, r²SCAN ΔSCF core-level binding energy from a ground state and a core-hole run, 2 runs: 8.3 min (36 atoms, 4×4×4 k-mesh) and 11 min (64 atoms, 32 k-points) on 16 vCPUs (AMD EPYC).", "Together these used 5.6 vCPU-hours.", "Its runs, timed or not, include those on its reference."]}}